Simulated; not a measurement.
{"formula": "Ba2UBe2P4", "space_group": "C2/m", "property": "band gap", "method": {"name": "HSE06, without phonons or spin–orbit coupling", "program": "dft", "known_error": "In our tests HSE06 closed several narrow gaps, of up to 0.3 eV, and an optical one of 0.75 eV. A zero can also be false where the real crystal has a lower symmetry."}, "notes": ["The run keeps the crystal's symmetry, so it could miss a gap that needs orbitals or charges to order.", "The remaining notes are on the crystal's structure and ground state.", "A partly filled 5f shell has several states in r²SCAN, and a calculation can end in one that is up to 0.1 eV per atom above the lowest, with another gap and another ranking of the magnetic orders. In our tests, r²SCAN's volumes for metals with moments on uranium ran from 4% too small to 7% too large.", "DFT can miss strong correlation in the 5f bands of uranium, so the real states at the Fermi level may be quite different.", "r²SCAN can give a metal moments that are too large, or that the real one lacks, and can choose the wrong order."], "caution": "The crystal's structure or ground state is in some doubt; see the notes after the results.", "values": {"band_gap_eV": 0.0}, "structure": {"cell": {"a": 14.726, "b": 3.969, "c": 7.468, "beta": 110.6}, "sites": [["Ba", "4i", 0.1356, 0, 0.573], ["U", "2a", 0, 0, 0], ["Be", "4i", 0.3244, 0, 0.0199], ["P", "4i", 0.2037, 0, 0.1511], ["P", "4i", 0.4743, 0, 0.2353]], "relaxed_in": "r²SCAN", "starting_structure": "a calculated one from the Alexandria database"}, "ground_state": {"method": "r²SCAN", "program": "dft", "energy_above_hull_meV_per_atom": 17, "band_gap_eV": 0.0, "band_gap_with_spin_orbit_eV": 0.0, "magnetic_order": "ferromagnetic", "kind_of_order_is_decided_in_this_method": false}, "notes_on_the_results": {"notes": ["The valence and conduction bands overlap, by at least 0.44 eV.", "It isn't counted as a half-metal in HSE06: the minority spin has a gap of 1.00 eV, but the Fermi level lies at or beyond its upper edge.", "The remaining notes are on the crystal's structure and ground state.", "The ground state's moments on uranium are the spins alone, without the orbital moments that spin–orbit coupling brings. The real moments on uranium, and their order, may be quite different, and in many such metals they vanish.", "The magnetic order is undecided, since the lowest states are too close to rank with confidence.", "Spin–orbit coupling takes the ground state's density of states at the Fermi level from 0.16 to 0.20 per eV per atom."]}, "run_times": {"this_property": ["HSE06 single point with band energies, 2 runs (9 atoms, 80 k-points, bands at 12 k-points, spin-polarised): 11 to 14 min each on 16 vCPUs (Intel Xeon).", "PBEsol+U single point, 3 runs (9 atoms, 16 k-points, spin-polarised): 9 to 58 s each on 4 vCPUs (Intel Xeon), summing to 77 s.", "PBEsol+U search for the lowest filling of the orbitals (9 atoms, 16 k-points, spin-polarised, light settings): 99 s on 4 vCPUs (Intel Xeon).", "Together these used 7.0 vCPU-hours."]}}